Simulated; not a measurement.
{"formula": "Pd2In3", "space_group": "P-3m1", "property": "relaxed structure and ground state", "method": {"name": "RPBE", "program": "dft", "in_general": "The crystal is relaxed with density functional theory in a plane-wave PAW code, using RPBE, a GGA functional, with spin. DFT starts from a learned potential's guess (PET-MAD or PET-OMat) where that lies near the starting structure, and from the starting structure too where the guess goes far. A few collinear magnetic orders are tried wherever a moment survives, and the relaxation keeps the starting symmetry unless such an order lowers it. All this is at 0 K, for perfectly ordered crystals, without zero-point energy, spin–orbit coupling, a Hubbard U or long-range dispersion forces."}, "values": {"volume_Å3_per_atom": 21.37, "density_g_per_cm3": 8.66, "formation_energy_eV_per_atom": -0.444, "band_gap_eV": 0.0, "magnetic_order": "none"}, "structure": {"cell": {"a": 4.675, "c": 5.645}, "sites": [["Pd", "2d", "1/3", "2/3", 0.1473], ["In", "1a", 0, 0, 0], ["In", "2d", "1/3", "2/3", 0.6436]], "relaxed_in": "RPBE", "starting_structure": "a calculated one from the Materials Project", "before_relaxation": {"space_group": "P-3m1", "cell": {"a": 4.561, "c": 5.564}, "sites": [["Pd", "2d", "1/3", "2/3", 0.15], ["In", "1a", 0, 0, 0], ["In", "2d", "1/3", "2/3", 0.6449]]}}, "notes_on_the_results": {"notes": ["Relaxed Pd₂In₃: space group P-3m1, 5 atoms in the primitive cell, 21.37 Å³ per atom, 8.66 g/cm³", "Neighbours: Pd has 8 In at 2.80 to 2.95 Å and 3 Pd at 3.17 Å. In1 has 6 Pd at 2.82 Å and 6 In at 3.37 Å. In2 has 5 Pd (1 at 2.80, 1 at 2.84 and 3 at 2.95 Å) and 6 In (3 at 3.15 and 3 at 3.37 Å).", "Formation energy: −0.444 eV per atom, from fcc Pd (space group Fm-3m, ferromagnetic in RPBE, unlike the real metal) and tetragonal In (space group I4/mmm).", "Magnetism: no moments. No lower state came from starting with parallel spins.", "Band gap (RPBE): none, so it is a metal. The density of states at the Fermi level, averaged over about 0.1 eV, is 0.32 per eV per atom."]}, "run_times": {"this_calculation": ["RPBE single point, 5 runs (5 atoms): from 3 s (288 k-points, light settings) to 6 s (972 k-points) on 4 vCPUs (AMD EPYC), summing to 22 s.", "RPBE relaxation, 2 runs (5 atoms): 7 s (448 k-points, 6 steps) and 10 s (972 k-points, 5 steps) on 4 vCPUs (AMD EPYC).", "RPBE single point with band energies (5 atoms, 525 k-points, bands at 231 k-points): 10 s on 4 vCPUs (AMD EPYC).", "Together these used 3.3 vCPU-minutes."]}}